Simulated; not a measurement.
{"material": "amorphous Al₆₆Sc₃₄ oxide", "family": "amorphous high-κ oxides", "design": {"base": "Al", "second": "Sc", "second_percent": 34, "third": null, "third_percent": 0, "fourth": null, "fourth_percent": 0, "nitrogen": 0}, "nominal_atomic_percent": {"Al": 26.4, "O": 60.0, "Sc": 13.6}, "method": "One cell of this glass, which learned potentials quenched from the melt and DFT then relaxed. One cell's values scatter about the glass's. Springs kept the hot anions from pairing. So fast a quench leaves more disorder than a real glass has, and the composition may really crystallise or unmix. VASP then calculated the cells in r²SCAN+rVV10 at one k-point, without spin. A cell counts as relaxed if no force is over 0.15 eV/Å. A learned potential proposes how the ions follow a strain or a field, and directions in which it slides are pinned. That can leave one cell's modulus a fifth too high. The moduli are Voigt's averages, an upper bound. Neighbours are counted within 1.32 times the cation's usual distance to its three nearest anions, and their means are over the cations. The mean bond length averages each kind of bond's median. The formation energy is from the elements' crystals and molecules, whose runs had their own cutoff and k-meshes, with no correction. The electrons' responses are plain r²SCAN's. The spectrum is of independent electrons on a finer mesh, with the empty bands raised by HSE06's shift. Tauc's line is fitted where α is 30,000 to 200,000 per cm, and no gap is given where it ends well below the cells' lowest transitions. The index is at 633 nm, from ε∞ in a finite field, with that spectrum's dispersion.", "check_against_measurements": {"summary": "Against measurements on dense films and bulk glasses of oxides and oxynitrides, this method's mean error, and its root-mean-square error in a change, were: density 1% low and 5% (45 cases); Young's modulus 18% low and 21% (29 cases); index 1% high and 3% (34 cases); dielectric constant κ 3% low and 37% (76 cases); Tauc gap 13% low and 23% (31 cases, and 1 with no value). Over amorphous materials of all sorts, they were 1% high and 2% for 50 bond lengths, and 1% high and 13% for 53 coordination numbers. No formation energy or thermal conductivity was compared.", "properties": {"density": {"bar": "met", "least_change_taken_as_resolved": "12%"}, "Young's modulus": {"bar": "missed, with an error in a change of 21% (23% among films), against a bar of 11% and 64% for predicting no change", "least_change_taken_as_resolved": "26%"}, "refractive index": {"bar": "missed, with an error in a change of 4.1% among films, against a bar of 3.5% and 19% for predicting no change", "least_change_taken_as_resolved": "7%"}, "dielectric constant κ": {"bar": "missed, with an error in a change of 37% (45% among films), against a bar of 15% and 90% for predicting no change", "least_change_taken_as_resolved": "57%"}, "Tauc gap": {"bar": "missed, with an error in a change of 23%, against a bar of 9% and 39% for predicting no change", "least_change_taken_as_resolved": "26%"}, "mean bond length": {"bar": "missed, with an error in a change of 2.7% among films, against a bar of 2% and 22% for predicting no change", "least_change_taken_as_resolved": "4%"}, "mean coordination number": {"bar": "missed, with an error in a change of 13% (15% among films), against a bar of 10% and 69% for predicting no change", "least_change_taken_as_resolved": "17%"}}}, "atoms_in_the_cell": {"Al": 26, "O": 60, "Sc": 14}, "density_g_per_cm3": 3.453, "youngs_modulus_gpa": 134.647, "mean_coordination": 5.15, "mean_bond_length_angstrom": 1.935, "formation_energy_ev_per_atom": -3.431, "static_dielectric_constant": 14.155, "refractive_index": 1.844, "tauc_gap_ev": 5.843, "bulk_modulus_gpa": 102.559, "shear_modulus_gpa": 52.548, "electronic_dielectric_constant": 3.327, "hse06_gap_between_levels_at_gamma_ev": 5.727, "failures": [], "structure_from_the_learned_potential": {"cubic_cell_side_angstrom": 10.336, "positions_angstrom": {"Al": [[6.26, 2.103, 6.567], [8.666, 6.033, 6.091], [0.002, 1.563, 8.05], [2.114, 5.961, 2.536], [0.008, 1.239, 1.797], [0.792, 4.173, 6.587], [4.388, 6.562, 4.589], [0.338, 1.571, 5.028], [0.621, 3.575, 3.221], [5.191, 5.575, 10.284], [1.246, 8.583, 1.874], [2.535, 1.443, 9.665], [2.447, 0.228, 3.516], [1.603, 7.829, 4.961], [5.369, 4.147, 2.74], [8.456, 3.989, 8.496], [4.696, 0.146, 8.117], [6.098, 4.944, 5.933], [2.91, 8.758, 9.816], [6.066, 8.433, 10.19], [7.85, 6.543, 9.023], [7.639, 9.819, 1.676], [7.186, 3.492, 0.602], [7.28, 8.238, 4.174], [4.539, 8.127, 2.164], [7.867, 0.771, 4.342]], "O": [[5.411, 6.524, 6.134], [5.156, 7.131, 0.73], [0.643, 8.349, 6.433], [7.115, 0.814, 2.747], [1.301, 5.537, 1.016], [2.737, 3.342, 9.892], [6.854, 4.971, 9.995], [0.037, 5.773, 6.307], [1.115, 7.391, 3.241], [6.275, 0.625, 7.665], [7.357, 2.781, 7.846], [8.105, 7.384, 0.266], [5.023, 4.834, 4.324], [9.953, 3.277, 7.695], [4.585, 9.265, 9.426], [9.647, 1.98, 3.286], [7.314, 9.728, 10.076], [2.887, 8.489, 1.212], [7.815, 5.434, 7.542], [9.172, 0.241, 8.229], [1.544, 4.887, 8.211], [4.08, 10.051, 3.166], [8.334, 7.603, 5.443], [6.954, 9.749, 5.111], [9.137, 7.765, 8.186], [2.239, 4.361, 3.285], [7.367, 2.27, 5.12], [0.08, 3.389, 5.049], [2.468, 3.638, 6.276], [6.223, 2.034, 0.333], [9.683, 4.789, 2.765], [7.047, 3.928, 2.319], [4.556, 4.573, 1.259], [3.332, 1.241, 0.925], [3.688, 1.572, 8.296], [1.954, 1.779, 4.142], [9.195, 0.239, 0.976], [2.484, 7.663, 8.491], [2.29, 9.483, 4.892], [4.354, 5.486, 8.747], [4.51, 2.613, 2.944], [5.798, 9.309, 1.509], [0.275, 8.033, 0.565], [9.412, 0.285, 5.134], [2.006, 10.084, 9.128], [2.924, 6.87, 5.549], [5.532, 7.874, 3.89], [0.991, 1.076, 6.679], [8.655, 3.011, 10.071], [0.793, 1.863, 9.553], [4.794, 1.361, 5.522], [4.107, 9.314, 6.888], [3.636, 6.734, 2.942], [8.207, 8.55, 2.763], [1.116, 10.25, 2.392], [0.943, 2.765, 1.591], [7.638, 5.036, 5.065], [6.302, 7.442, 8.688], [5.192, 3.605, 6.611], [9.525, 5.439, 9.502]], "Sc": [[9.231, 9.054, 9.822], [8.355, 3.647, 3.861], [9.037, 9.175, 6.558], [0.708, 6.711, 8.069], [3.009, 3.176, 1.527], [3.473, 3.827, 8.045], [0.725, 3.941, 9.925], [3.703, 2.97, 4.91], [4.891, 9.806, 5.047], [2.057, 9.701, 7.047], [4.483, 7.248, 7.724], [5.181, 0.966, 1.8], [9.628, 6.294, 1.177], [7.488, 1.273, 9.219]]}}, "structure_relaxed_by_dft": {"cubic_cell_side_angstrom": 10.328, "positions_angstrom": {"Al": [[6.263, 2.094, 6.556], [8.658, 6.019, 6.084], [0.007, 1.565, 8.041], [2.125, 5.963, 2.525], [10.328, 1.238, 1.8], [0.795, 4.17, 6.58], [4.391, 6.562, 4.584], [0.365, 1.566, 5.029], [0.617, 3.597, 3.226], [5.174, 5.575, 10.277], [1.231, 8.58, 1.87], [2.528, 1.442, 9.661], [2.452, 0.225, 3.5], [1.586, 7.817, 4.958], [5.357, 4.146, 2.739], [8.453, 3.982, 8.482], [4.695, 0.145, 8.108], [6.093, 4.941, 5.932], [2.903, 8.751, 9.815], [6.056, 8.428, 10.178], [7.836, 6.531, 9.021], [7.632, 9.809, 1.67], [7.173, 3.496, 0.597], [7.289, 8.228, 4.172], [4.535, 8.129, 2.167], [7.904, 0.772, 4.319]], "O": [[5.415, 6.524, 6.127], [5.133, 7.134, 0.72], [0.635, 8.339, 6.434], [7.106, 0.812, 2.744], [1.297, 5.528, 1.016], [2.737, 3.338, 9.899], [6.845, 4.982, 9.993], [0.039, 5.767, 6.294], [1.112, 7.383, 3.233], [6.277, 0.614, 7.65], [7.346, 2.778, 7.842], [8.091, 7.377, 0.272], [5.018, 4.831, 4.323], [9.94, 3.273, 7.677], [4.575, 9.268, 9.422], [9.611, 1.955, 3.292], [7.306, 9.719, 10.056], [2.877, 8.488, 1.219], [7.811, 5.425, 7.538], [9.174, 0.24, 8.223], [1.54, 4.882, 8.208], [4.084, 10.023, 3.164], [8.324, 7.59, 5.448], [6.98, 9.746, 5.106], [9.122, 7.751, 8.18], [2.236, 4.369, 3.288], [7.374, 2.255, 5.119], [0.093, 3.386, 5.036], [2.464, 3.627, 6.278], [6.203, 2.04, 0.323], [9.661, 4.795, 2.761], [7.03, 3.914, 2.314], [4.541, 4.573, 1.261], [3.317, 1.234, 0.935], [3.69, 1.57, 8.292], [1.972, 1.775, 4.138], [9.18, 0.249, 0.959], [2.48, 7.654, 8.488], [2.262, 9.474, 4.877], [4.346, 5.478, 8.736], [4.503, 2.608, 2.943], [5.802, 9.3, 1.505], [0.276, 8.023, 0.55], [9.434, 0.279, 5.144], [2.003, 10.077, 9.115], [2.929, 6.883, 5.548], [5.548, 7.864, 3.882], [1.013, 1.088, 6.68], [8.644, 3.014, 10.061], [0.793, 1.873, 9.544], [4.802, 1.356, 5.508], [4.106, 9.311, 6.876], [3.639, 6.734, 2.943], [8.224, 8.555, 2.766], [1.106, 10.244, 2.389], [0.929, 2.767, 1.609], [7.631, 5.024, 5.059], [6.292, 7.437, 8.678], [5.191, 3.595, 6.604], [9.512, 5.436, 9.496]], "Sc": [[9.224, 9.05, 9.806], [8.338, 3.631, 3.853], [9.008, 9.169, 6.553], [0.701, 6.706, 8.068], [2.999, 3.169, 1.539], [3.47, 3.814, 8.046], [0.724, 3.948, 9.929], [3.706, 2.966, 4.915], [4.909, 9.794, 5.042], [2.056, 9.69, 7.034], [4.474, 7.242, 7.711], [5.177, 0.966, 1.796], [9.608, 6.289, 1.177], [7.481, 1.272, 9.212]]}}, "run_times": ["melt and quench on the learned potential PET-MAD-S 1.6 (with VASP's single points, to correct its pressure), 6 runs (100 atoms): 3,827 to 7,983 s each on 4 vCPUs (AMD EPYC, Intel Xeon).", "r²SCAN+rVV10 relaxation in VASP, 6 runs (100 atoms): 215 to 1,159 s each on 16 vCPUs (AMD EPYC, Intel Xeon).", "r²SCAN response to a field in VASP, 4 runs (100 atoms): 725 to 1,740 s each on 16 vCPUs (AMD EPYC, Intel Xeon).", "r²SCAN+rVV10 force constants in VASP, 4 runs (100 atoms): 479 to 992 s each on 16 vCPUs (AMD EPYC, Intel Xeon).", "r²SCAN+rVV10 elastic constants in VASP, 6 runs (100 atoms): 694 to 1,860 s each on 16 vCPUs (AMD EPYC, Intel Xeon).", "HSE06 levels in VASP, 4 runs (100 atoms): 149 to 238 s each on 16 vCPUs (AMD EPYC, Intel Xeon).", "r²SCAN optical spectrum in VASP, 4 runs (100 atoms): 505 to 707 s each on 16 vCPUs (AMD EPYC, Intel Xeon)."]}